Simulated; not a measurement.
{"material": "amorphous GeO₂ on InP", "family": "amorphous insulators on silicon, germanium and other cubic channels", "design": {"channel": "InP", "host": "Ge", "guest": null, "share": 0.2, "nitrogen": 0}, "what": "one periodic stack of amorphous GeO₂ and InP(001), with two interfaces", "formula": "In48Ge53O118P40", "method": "A stack is periodic, with two abrupt interfaces on InP(001), and has no native oxide, interlayer, hydrogen or fixed charge. Both of the channel's faces end in In. The insulator has just enough extra anions to take the electrons of the faces' cut bonds. The insulator was melted and quenched between the faces by the learned potential PET-MAD, with every mass set to 25 u, under restraints that keep the channel whole, its back bonds free of anions, the anions apart and the film unpolarised. Then r²SCAN relaxed it for up to about eight steps at one k-point, with the channel's inner planes held, and lined up the two sides by the potentials at their atoms. The insulator's edges are medians over 6 cells of the glass alone, which PET-MAD quenched and r²SCAN relaxed. They are from PBE0 with 1/ε∞ of exact exchange, in one snapshot of PET-MAD's zero-point and 300 K vibrations. The channel's edges are HSE06's at r²SCAN's lattice, with the valence edge raised as spin–orbit coupling raises r²SCAN's. The code is our DFT code, but for the channel's lattice and spin–orbit shift and the glass's ε∞, which are VASP's.", "check_against_measurements": {"summary": "This method failed its check, against internal photoemission from one group on 12 channels and photoemission from seven groups on silicon. Between channels, a change in the insulator's conduction edge over the channel's valence edge was 0.68 eV off (root mean square), where 0.5 was allowed and predicting no change gives 0.70. A change of insulator was 0.69 eV off for electrons, against 0.64, and 0.87 for holes, against 0.92. Without silica, both were about twice as far off as predicting no change. Against internal photoemission, the conduction edges of insulators other than silica lay 0.5 eV too low on silicon, on average, and 0.5 eV too high on germanium. Barriers for holes were 0.7 eV too high on average, and Al₂O₃'s and HfO₂'s on silicon 0.9 to 2.3 eV too high. Nine of the alloy channels weren't compared, SiGe among them. The channel's gap, which the barrier for electrons subtracts, is unchecked, as are the density, the permittivity and the bonds.", "properties": {}}, "caveats": ["The potential feels no long-range field, and it sets where the ions near the interface end up, and so the interface's dipole. Melting eight pairs again in r²SCAN moved their mean barriers by up to 0.7 eV, and the standard errors leave that out.", "A stack has a gap if r²SCAN gives it over 0.3 eV at its one k-point. The others are averaged in, and the mean is unsound if they are the majority.", "By our own rule, a cell is partly crystallised if its cations' strongest Bragg peak is over half a perfect crystal's. Glassy ones have 0.15 to 0.4 of it, and some lie between.", "The hybrid's gaps of these glasses can miss those of real films by about 2 eV either way. Silica's is 9.9 eV against a measured 8.9 (Afanas'ev and Stesmans, 2000)."], "this_stack": {"electron_barrier_ev": 1.336, "hole_barrier_ev": 3.98, "r2scan_gap_at_one_k_point_ev": 0.039}, "mean_of_all_stacks": {"electron_barrier_ev": 1.471, "hole_barrier_ev": 3.845, "percent_with_a_gap": 70.0}, "partly_crystallised": false, "strongest_bragg_peak_of_the_cations": 0.165, "mean_atom_of_the_channel_faces": {"bonds_to_insulator_anions": 2.625, "bonds_to_insulator_cations": 0.188, "bonds_along_the_face": 0.0, "share_with_under_four_bonds": 0.0}, "largest_force_left_ev_angstrom": 0.05, "quench_ps": 14.1, "structure_from_learned_potential": {"lattice_angstrom": [[11.81, 0.0, 0.0], [0.0, 11.81, 0.0], [0.0, 0.0, 35.688]], "sites_fractional": [["In", 0.0122, 0.9921, 0.4094], ["In", 0.2661, 0.2783, 0.4215], ["In", 0.9963, 0.5282, 0.4165], ["In", 0.2774, 0.7476, 0.4157], ["In", 0.4812, 0.0379, 0.4154], ["In", 0.7617, 0.2602, 0.4073], ["In", 0.4965, 0.5377, 0.4248], ["In", 0.7786, 0.748, 0.4133], ["P", 0.1261, 0.3831, 0.375], ["P", 0.3684, 0.1472, 0.3682], ["P", 0.1396, 0.8656, 0.372], ["P", 0.3899, 0.63, 0.3683], ["P", 0.621, 0.3867, 0.3753], ["P", 0.8846, 0.1222, 0.3715], ["P", 0.6281, 0.8873, 0.3807], ["P", 0.8861, 0.6322, 0.3652], ["In", 0.0095, 0.2577, 0.3321], ["In", 0.2544, 0.0039, 0.3312], ["In", 0.0107, 0.7577, 0.3284], ["In", 0.2531, 0.5016, 0.3327], ["In", 0.5086, 0.2595, 0.3308], ["In", 0.7484, 0.9991, 0.3328], ["In", 0.5127, 0.7621, 0.3324], ["In", 0.7489, 0.5005, 0.3316], ["P", 0.125, 0.125, 0.2896], ["P", 0.375, 0.375, 0.2896], ["P", 0.125, 0.625, 0.2896], ["P", 0.375, 0.875, 0.2896], ["P", 0.625, 0.125, 0.2896], ["P", 0.875, 0.375, 0.2896], ["P", 0.625, 0.625, 0.2896], ["P", 0.875, 0.875, 0.2896], ["In", 0.0, 0.0, 0.2482], ["In", 0.25, 0.25, 0.2482], ["In", 0.0, 0.5, 0.2482], ["In", 0.25, 0.75, 0.2482], ["In", 0.5, 0.0, 0.2482], ["In", 0.75, 0.25, 0.2482], ["In", 0.5, 0.5, 0.2482], ["In", 0.75, 0.75, 0.2482], ["P", 0.125, 0.375, 0.2068], ["P", 0.375, 0.125, 0.2068], ["P", 0.125, 0.875, 0.2068], ["P", 0.375, 0.625, 0.2068], ["P", 0.625, 0.375, 0.2068], ["P", 0.875, 0.125, 0.2068], ["P", 0.625, 0.875, 0.2068], ["P", 0.875, 0.625, 0.2068], ["In", 0.0, 0.25, 0.1655], ["In", 0.25, 0.0, 0.1655], ["In", 0.0, 0.75, 0.1655], ["In", 0.25, 0.5, 0.1655], ["In", 0.5, 0.25, 0.1655], ["In", 0.75, 0.0, 0.1655], ["In", 0.5, 0.75, 0.1655], ["In", 0.75, 0.5, 0.1655], ["P", 0.125, 0.125, 0.1241], ["P", 0.375, 0.375, 0.1241], ["P", 0.125, 0.625, 0.1241], ["P", 0.375, 0.875, 0.1241], ["P", 0.625, 0.125, 0.1241], ["P", 0.875, 0.375, 0.1241], ["P", 0.625, 0.625, 0.1241], ["P", 0.875, 0.875, 0.1241], ["In", 0.0037, 0.9948, 0.0833], ["In", 0.2496, 0.2495, 0.0823], ["In", 0.0005, 0.4981, 0.0813], ["In", 0.2562, 0.7472, 0.0826], ["In", 0.4959, 0.0045, 0.0808], ["In", 0.7514, 0.2494, 0.081], ["In", 0.5051, 0.4988, 0.0814], ["In", 0.7557, 0.7454, 0.08], ["P", 0.1278, 0.3754, 0.0408], ["P", 0.3681, 0.127, 0.0407], ["P", 0.1448, 0.8857, 0.0447], ["P", 0.3843, 0.6288, 0.0397], ["P", 0.6328, 0.379, 0.0394], ["P", 0.8819, 0.1216, 0.0427], ["P", 0.6283, 0.88, 0.0408], ["P", 0.8858, 0.6221, 0.0378], ["In", 0.0248, 0.2277, 1.0], ["In", 0.2418, 0.0192, 0.9894], ["In", 0.0297, 0.7619, 0.0027], ["In", 0.2686, 0.4866, 0.9999], ["In", 0.4838, 0.2695, 0.0013], ["In", 0.7652, 0.9956, 0.0004], ["In", 0.5186, 0.745, 0.9984], ["In", 0.7559, 0.5002, 0.9941], ["O", 0.7534, 0.3513, 0.7636], ["O", 0.3837, 0.3856, 0.9761], ["O", 0.3571, 0.4275, 0.4362], ["O", 0.3297, 0.4971, 0.6577], ["O", 0.559, 0.4276, 0.6592], ["O", 0.2441, 0.7213, 0.6982], ["O", 0.064, 0.1949, 0.7737], ["O", 0.2067, 0.6184, 0.8289], ["O", 0.2071, 0.877, 0.577], ["Ge", 0.262, 0.0249, 0.461], ["Ge", 0.7713, 0.9956, 0.533], ["O", 0.5146, 0.3308, 0.7754], ["O", 0.5368, 0.7948, 0.9436], ["O", 0.7382, 0.6872, 0.8249], ["Ge", 0.8808, 0.8458, 0.9365], ["Ge", 0.1739, 0.1063, 0.6059], ["O", 0.7723, 0.7689, 0.9145], ["O", 0.2448, 0.5263, 0.5108], ["Ge", 0.9255, 0.9081, 0.4927], ["Ge", 0.9735, 0.1499, 0.8096], ["Ge", 0.5807, 0.417, 0.5208], ["O", 0.668, 0.1655, 0.8089], ["Ge", 0.0811, 0.2889, 0.6539], ["O", 0.7225, 0.5325, 0.7104], ["O", 0.9072, 0.6088, 0.7754], ["Ge", 0.733, 0.5617, 0.4684], ["Ge", 0.6077, 0.6499, 0.8455], ["Ge", 0.1546, 0.9539, 0.5387], ["O", 0.9793, 0.9083, 0.9059], ["O", 0.7909, 0.2246, 0.4668], ["O", 0.1028, 0.6716, 0.5541], ["Ge", 0.8607, 0.6071, 0.8224], ["Ge", 0.0026, 0.5527, 0.7434], ["O", 0.315, 0.0667, 0.6128], ["Ge", 0.3406, 0.8136, 0.6756], ["Ge", 0.8898, 0.3382, 0.4785], ["Ge", 0.4595, 0.4242, 0.8133], ["Ge", 0.2371, 0.6093, 0.5512], ["O", 0.3925, 0.29, 0.6936], ["Ge", 0.8417, 0.1978, 0.6725], ["O", 0.8861, 0.2993, 0.9748], ["O", 0.6099, 0.6142, 0.8924], ["O", 0.9744, 0.6591, 0.8489], ["Ge", 0.1084, 0.7105, 0.6789], ["Ge", 0.4596, 0.6974, 0.7399], ["O", 0.2399, 0.0212, 0.8122], ["O", 0.3473, 0.1449, 0.4531], ["Ge", 0.134, 0.9649, 0.6791], ["O", 0.8018, 0.4468, 0.4947], ["O", 0.416, 0.1724, 0.5515], ["O", 0.3498, 0.7044, 0.5547], ["O", 0.0485, 0.4376, 0.8332], ["O", 0.0988, 0.0153, 0.7232], ["O", 0.8643, 0.6426, 0.5444], ["O", 0.2662, 0.9836, 0.5081], ["O", 0.7601, 0.0906, 0.6545], ["Ge", 0.5965, 0.5487, 0.6851], ["O", 0.6594, 0.6131, 0.4265], ["Ge", 0.75, 0.0419, 0.8169], ["Ge", 0.5594, 0.8519, 0.7986], ["Ge", 0.26, 0.5242, 0.4605], ["O", 0.7499, 0.4468, 0.9397], ["Ge", 0.7962, 0.4081, 0.7203], ["Ge", 0.3966, 0.217, 0.8681], ["O", 0.0057, 0.2741, 0.5001], ["O", 0.3726, 0.7808, 0.629], ["O", 0.8163, 0.4752, 0.8394], ["Ge", 0.6564, 0.1757, 0.4848], ["O", 0.8831, 0.8616, 0.9859], ["O", 0.5742, 0.1398, 0.9734], ["Ge", 0.1107, 0.6501, 0.9313], ["O", 0.6555, 0.4955, 0.5546], ["O", 0.911, 0.8847, 0.4442], ["O", 0.2494, 0.2112, 0.8609], ["Ge", 0.4201, 0.3805, 0.654], ["O", 0.8877, 0.2604, 0.824], ["O", 0.4389, 0.4112, 0.5359], ["O", 0.9423, 0.4266, 0.726], ["Ge", 0.6974, 0.7396, 0.6257], ["O", 0.3836, 0.989, 0.9558], ["O", 0.1028, 0.4341, 0.6562], ["O", 0.0423, 0.0975, 0.8485], ["O", 0.4512, 0.1214, 0.834], ["O", 0.8639, 0.6241, 0.4499], ["O", 0.4563, 0.8017, 0.7046], ["O", 0.3324, 0.4483, 0.7901], ["O", 0.1281, 0.0641, 0.4451], ["Ge", 0.4377, 0.0673, 0.5853], ["Ge", 0.7167, 0.6318, 0.5466], ["O", 0.9423, 0.2533, 0.6415], ["Ge", 0.2543, 0.5738, 0.7853], ["O", 0.1408, 0.6495, 0.6354], ["O", 0.8356, 0.689, 0.6283], ["O", 0.1485, 0.8827, 0.9632], ["Ge", 0.4485, 0.2381, 0.7349], ["O", 0.656, 0.7257, 0.5785], ["Ge", 0.9224, 0.3766, 0.8512], ["O", 0.907, 0.3729, 0.4303], ["O", 0.1681, 0.6169, 0.9747], ["O", 0.3413, 0.682, 0.7688], ["O", 0.6546, 0.6367, 0.9749], ["Ge", 0.3755, 0.0568, 0.7978], ["O", 0.3994, 0.3156, 0.6103], ["O", 0.7812, 0.0274, 0.8637], ["Ge", 0.7227, 0.072, 0.9065], ["O", 0.7584, 0.3141, 0.6848], ["O", 0.5925, 0.4688, 0.4742], ["O", 0.9676, 0.5142, 0.6012], ["O", 0.6841, 0.9281, 0.796], ["O", 0.9794, 0.7087, 0.9468], ["O", 0.9351, 0.3461, 0.8981], ["O", 0.1252, 0.2392, 0.6976], ["O", 0.1313, 0.1358, 0.97], ["Ge", 0.2032, 0.5158, 0.6328], ["O", 0.0028, 0.6401, 0.7033], ["O", 0.7747, 0.0173, 0.5806], ["O", 0.1654, 0.2517, 0.6154], ["O", 0.3565, 0.1485, 0.758], ["O", 0.3413, 0.9204, 0.4352], ["Ge", 0.6508, 0.2517, 0.7711], ["O", 0.1665, 0.7517, 0.9001], ["O", 0.5885, 0.1862, 0.7312], ["O", 0.5755, 0.7442, 0.7653], ["O", 0.2408, 0.4996, 0.5854], ["O", 0.4892, 0.5671, 0.7184], ["O", 0.7918, 0.9931, 0.9415], ["O", 0.1694, 0.3874, 0.465], ["Ge", 0.1233, 0.3674, 0.5124], ["Ge", 0.9876, 0.5767, 0.5579], ["Ge", 0.1859, 0.0784, 0.8545], ["O", 0.025, 0.4721, 0.5252], ["O", 0.606, 0.6611, 0.6542], ["O", 0.7416, 0.2174, 0.9108], ["O", 0.6019, 0.1532, 0.4399], ["Ge", 0.3628, 0.3101, 0.5615], ["Ge", 0.0462, 0.1527, 0.7277], ["O", 0.3629, 0.6396, 0.4549], ["O", 0.8769, 0.0517, 0.7917], ["O", 0.4455, 0.9268, 0.568], ["O", 0.4497, 0.3508, 0.8547], ["Ge", 0.3457, 0.8261, 0.5832], ["O", 0.5466, 0.5411, 0.8174], ["O", 0.1531, 0.6034, 0.4348], ["O", 0.8918, 0.0483, 0.5083], ["O", 0.5323, 0.7781, 0.8402], ["O", 0.6682, 0.8803, 0.6376], ["O", 0.0603, 0.8775, 0.5101], ["Ge", 0.6876, 0.0165, 0.6204], ["O", 0.2251, 0.2997, 0.5408], ["O", 0.1129, 0.5331, 0.901], ["O", 0.9033, 0.1512, 0.7142], ["O", 0.2095, 0.9853, 0.891], ["O", 0.6515, 0.0481, 0.5098], ["Ge", 0.4874, 0.0765, 0.9392], ["O", 0.6205, 0.2737, 0.5189], ["O", 0.8056, 0.8559, 0.518], ["O", 0.6801, 0.6627, 0.5006], ["O", 0.1449, 0.5374, 0.7545], ["Ge", 0.0911, 0.5665, 0.8541], ["Ge", 0.1252, 0.8889, 0.9154], ["Ge", 0.882, 0.5455, 0.6417], ["O", 0.4284, 0.1947, 0.9141], ["O", 0.1111, 0.077, 0.5623], ["Ge", 0.826, 0.3244, 0.9315], ["O", 0.2809, 0.9482, 0.6781], ["O", 0.4472, 0.9369, 0.7828], ["O", 0.0551, 0.8438, 0.6695], ["Ge", 0.646, 0.7046, 0.9303], ["O", 0.5824, 0.0258, 0.9046], ["O", 0.091, 0.0537, 0.6427], ["O", 0.5612, 0.0895, 0.6113]]}, "structure_after_r2scan": {"lattice_angstrom": [[11.81, 0.0, 0.0], [0.0, 11.81, 0.0], [0.0, 0.0, 35.688]], "sites_fractional": [["In", 0.9974, 0.9807, 0.4102], ["In", 0.2576, 0.2702, 0.4217], ["In", 0.9852, 0.5211, 0.4185], ["In", 0.2669, 0.7394, 0.4175], ["In", 0.4697, 0.026, 0.4163], ["In", 0.7535, 0.2543, 0.4072], ["In", 0.484, 0.5313, 0.4254], ["In", 0.7696, 0.7387, 0.4147], ["P", 0.1202, 0.3781, 0.3753], ["P", 0.3632, 0.1416, 0.3689], ["P", 0.1326, 0.8604, 0.3732], ["P", 0.3824, 0.6275, 0.3691], ["P", 0.6142, 0.383, 0.3759], ["P", 0.8785, 0.1178, 0.372], ["P", 0.6219, 0.8814, 0.3815], ["P", 0.8806, 0.6271, 0.3661], ["In", 0.0047, 0.2533, 0.3321], ["In", 0.2485, 0.999, 0.3317], ["In", 0.0054, 0.7527, 0.3288], ["In", 0.2481, 0.4978, 0.3328], ["In", 0.5041, 0.2553, 0.3312], ["In", 0.7431, 0.9945, 0.3331], ["In", 0.5081, 0.7581, 0.3328], ["In", 0.7439, 0.4958, 0.332], ["P", 0.125, 0.125, 0.2896], ["P", 0.375, 0.375, 0.2896], ["P", 0.125, 0.625, 0.2896], ["P", 0.375, 0.875, 0.2896], ["P", 0.625, 0.125, 0.2896], ["P", 0.875, 0.375, 0.2896], ["P", 0.625, 0.625, 0.2896], ["P", 0.875, 0.875, 0.2896], ["In", 0.0, 0.0, 0.2482], ["In", 0.25, 0.25, 0.2482], ["In", 0.0, 0.5, 0.2482], ["In", 0.25, 0.75, 0.2482], ["In", 0.5, 0.0, 0.2482], ["In", 0.75, 0.25, 0.2482], ["In", 0.5, 0.5, 0.2482], ["In", 0.75, 0.75, 0.2482], ["P", 0.125, 0.375, 0.2068], ["P", 0.375, 0.125, 0.2068], ["P", 0.125, 0.875, 0.2068], ["P", 0.375, 0.625, 0.2068], ["P", 0.625, 0.375, 0.2068], ["P", 0.875, 0.125, 0.2068], ["P", 0.625, 0.875, 0.2068], ["P", 0.875, 0.625, 0.2068], ["In", 0.0, 0.25, 0.1655], ["In", 0.25, 0.0, 0.1655], ["In", 0.0, 0.75, 0.1655], ["In", 0.25, 0.5, 0.1655], ["In", 0.5, 0.25, 0.1655], ["In", 0.75, 0.0, 0.1655], ["In", 0.5, 0.75, 0.1655], ["In", 0.75, 0.5, 0.1655], ["P", 0.125, 0.125, 0.1241], ["P", 0.375, 0.375, 0.1241], ["P", 0.125, 0.625, 0.1241], ["P", 0.375, 0.875, 0.1241], ["P", 0.625, 0.125, 0.1241], ["P", 0.875, 0.375, 0.1241], ["P", 0.625, 0.625, 0.1241], ["P", 0.875, 0.875, 0.1241], ["In", 0.9998, 0.9992, 0.0834], ["In", 0.2466, 0.2524, 0.0826], ["In", 0.9962, 0.5019, 0.0819], ["In", 0.253, 0.7495, 0.0834], ["In", 0.492, 0.0074, 0.0815], ["In", 0.7471, 0.2522, 0.0815], ["In", 0.5018, 0.5005, 0.0814], ["In", 0.7527, 0.7465, 0.0803], ["P", 0.1214, 0.3773, 0.0414], ["P", 0.3598, 0.1246, 0.0409], ["P", 0.1366, 0.8834, 0.0449], ["P", 0.3763, 0.6289, 0.0401], ["P", 0.6257, 0.3774, 0.039], ["P", 0.8746, 0.1229, 0.0422], ["P", 0.6208, 0.8791, 0.0415], ["P", 0.8784, 0.6206, 0.0374], ["In", 0.014, 0.234, 0.0008], ["In", 0.224, 0.0127, 0.9902], ["In", 0.0196, 0.7588, 0.0023], ["In", 0.2567, 0.4924, 0.0003], ["In", 0.4715, 0.2723, 0.0016], ["In", 0.7599, 0.9898, 0.0018], ["In", 0.5109, 0.7442, 0.9997], ["In", 0.7495, 0.4972, 0.9933], ["O", 0.7099, 0.3537, 0.7635], ["O", 0.3704, 0.3882, 0.9771], ["O", 0.3466, 0.4186, 0.4375], ["O", 0.2904, 0.4789, 0.6593], ["O", 0.5243, 0.4233, 0.6576], ["O", 0.1978, 0.7122, 0.6976], ["O", 0.0354, 0.168, 0.7715], ["O", 0.175, 0.6134, 0.8271], ["O", 0.1763, 0.8652, 0.5769], ["Ge", 0.245, 0.0128, 0.4621], ["Ge", 0.7468, 0.988, 0.5327], ["O", 0.4785, 0.3197, 0.7758], ["O", 0.5168, 0.7857, 0.9439], ["O", 0.7052, 0.6778, 0.8246], ["Ge", 0.86, 0.8356, 0.9367], ["Ge", 0.1399, 0.0951, 0.6022], ["O", 0.7515, 0.7599, 0.9144], ["O", 0.2318, 0.51, 0.5115], ["Ge", 0.9005, 0.8967, 0.4927], ["Ge", 0.9412, 0.1377, 0.8078], ["Ge", 0.5646, 0.4084, 0.5214], ["O", 0.6399, 0.1652, 0.8112], ["Ge", 0.0422, 0.2718, 0.6521], ["O", 0.6923, 0.5276, 0.707], ["O", 0.8719, 0.5993, 0.7745], ["Ge", 0.7196, 0.5508, 0.4683], ["Ge", 0.5756, 0.64, 0.8456], ["Ge", 0.1289, 0.9377, 0.5366], ["O", 0.9556, 0.9019, 0.9059], ["O", 0.7737, 0.2171, 0.4673], ["O", 0.0817, 0.6556, 0.5546], ["Ge", 0.8283, 0.5989, 0.8218], ["Ge", 0.9657, 0.5431, 0.7421], ["O", 0.2806, 0.0595, 0.6118], ["Ge", 0.2953, 0.8042, 0.6754], ["Ge", 0.8738, 0.3289, 0.4794], ["Ge", 0.4239, 0.4174, 0.8124], ["Ge", 0.2155, 0.5928, 0.5513], ["O", 0.3664, 0.2783, 0.6935], ["Ge", 0.7994, 0.1895, 0.6731], ["O", 0.88, 0.313, 0.9744], ["O", 0.5839, 0.6058, 0.8926], ["O", 0.9429, 0.6524, 0.8477], ["Ge", 0.0659, 0.695, 0.6758], ["Ge", 0.4256, 0.6924, 0.7387], ["O", 0.2044, 0.0139, 0.8125], ["O", 0.3234, 0.1369, 0.4557], ["Ge", 0.0855, 0.949, 0.6735], ["O", 0.7841, 0.4361, 0.4961], ["O", 0.3971, 0.1597, 0.552], ["O", 0.3255, 0.6897, 0.5564], ["O", 0.0213, 0.4315, 0.8318], ["O", 0.0368, 0.9931, 0.7171], ["O", 0.8453, 0.6385, 0.5447], ["O", 0.2472, 0.9611, 0.5086], ["O", 0.7209, 0.0795, 0.6561], ["Ge", 0.5636, 0.5444, 0.6829], ["O", 0.6489, 0.603, 0.4265], ["Ge", 0.7155, 0.0369, 0.8188], ["Ge", 0.5221, 0.8434, 0.7992], ["Ge", 0.2481, 0.5144, 0.4611], ["O", 0.7347, 0.4451, 0.9386], ["Ge", 0.7584, 0.4013, 0.7196], ["Ge", 0.3633, 0.2108, 0.8673], ["O", 0.9878, 0.2615, 0.5015], ["O", 0.3327, 0.7679, 0.6298], ["O", 0.7881, 0.4666, 0.8398], ["Ge", 0.6372, 0.1709, 0.4844], ["O", 0.8695, 0.8546, 0.9861], ["O", 0.5493, 0.1408, 0.9724], ["Ge", 0.0894, 0.6454, 0.9302], ["O", 0.6381, 0.4898, 0.5552], ["O", 0.888, 0.8743, 0.4442], ["O", 0.2162, 0.2072, 0.8601], ["Ge", 0.3877, 0.3691, 0.6535], ["O", 0.863, 0.2574, 0.8187], ["O", 0.4244, 0.401, 0.5389], ["O", 0.9047, 0.4158, 0.7258], ["Ge", 0.6726, 0.7258, 0.6242], ["O", 0.3651, 0.9826, 0.9571], ["O", 0.0654, 0.4169, 0.6559], ["O", 0.0081, 0.0938, 0.8484], ["O", 0.4173, 0.114, 0.8335], ["O", 0.8521, 0.6135, 0.4523], ["O", 0.4114, 0.7979, 0.7046], ["O", 0.2976, 0.4413, 0.7889], ["O", 0.1049, 0.04, 0.4505], ["Ge", 0.4067, 0.0535, 0.5858], ["Ge", 0.6973, 0.6262, 0.5453], ["O", 0.9007, 0.2415, 0.6418], ["Ge", 0.2189, 0.5663, 0.7833], ["O", 0.104, 0.6288, 0.6341], ["O", 0.8043, 0.6595, 0.6269], ["O", 0.1244, 0.8811, 0.9629], ["Ge", 0.4176, 0.2254, 0.7349], ["O", 0.6335, 0.7198, 0.5768], ["Ge", 0.8959, 0.3677, 0.8487], ["O", 0.8951, 0.366, 0.4318], ["O", 0.15, 0.6152, 0.9736], ["O", 0.3075, 0.6737, 0.7674], ["O", 0.6422, 0.6326, 0.9755], ["Ge", 0.3398, 0.0486, 0.7976], ["O", 0.3666, 0.2992, 0.611], ["O", 0.7574, 0.0293, 0.8649], ["Ge", 0.7003, 0.0671, 0.9086], ["O", 0.715, 0.3047, 0.6856], ["O", 0.5758, 0.4597, 0.4751], ["O", 0.9403, 0.4879, 0.5958], ["O", 0.6437, 0.9243, 0.7999], ["O", 0.9585, 0.7016, 0.9464], ["O", 0.9126, 0.331, 0.895], ["O", 0.0876, 0.2174, 0.6953], ["O", 0.1217, 0.1383, 0.9724], ["Ge", 0.1678, 0.4962, 0.6321], ["O", 0.9618, 0.6297, 0.7022], ["O", 0.7423, 0.0157, 0.5802], ["O", 0.1244, 0.2392, 0.613], ["O", 0.3226, 0.1384, 0.7576], ["O", 0.3302, 0.9128, 0.4363], ["Ge", 0.6174, 0.245, 0.7721], ["O", 0.1454, 0.7488, 0.8997], ["O", 0.5572, 0.1717, 0.7336], ["O", 0.5407, 0.7409, 0.7643], ["O", 0.2156, 0.4833, 0.5858], ["O", 0.4594, 0.5634, 0.7173], ["O", 0.7683, 0.9821, 0.9423], ["O", 0.1557, 0.3756, 0.4645], ["Ge", 0.1069, 0.3543, 0.5109], ["Ge", 0.9654, 0.5621, 0.5544], ["Ge", 0.1518, 0.0747, 0.8542], ["O", 0.0089, 0.4651, 0.5202], ["O", 0.5721, 0.6583, 0.6527], ["O", 0.7226, 0.2101, 0.9169], ["O", 0.581, 0.1498, 0.44], ["Ge", 0.3433, 0.2976, 0.5611], ["Ge", 0.0049, 0.1348, 0.7254], ["O", 0.3505, 0.6304, 0.457], ["O", 0.8405, 0.0403, 0.7923], ["O", 0.4163, 0.9121, 0.5701], ["O", 0.4142, 0.3454, 0.8542], ["Ge", 0.3137, 0.8127, 0.5835], ["O", 0.5139, 0.5316, 0.8175], ["O", 0.1412, 0.5957, 0.4367], ["O", 0.871, 0.0371, 0.5094], ["O", 0.4971, 0.7659, 0.8401], ["O", 0.6592, 0.8667, 0.6379], ["O", 0.0321, 0.8575, 0.5108], ["Ge", 0.6577, 0.0036, 0.6201], ["O", 0.2052, 0.2872, 0.5411], ["O", 0.0861, 0.5294, 0.8996], ["O", 0.86, 0.1538, 0.7164], ["O", 0.1811, 0.9867, 0.8916], ["O", 0.6296, 0.0417, 0.5087], ["Ge", 0.4624, 0.0755, 0.939], ["O", 0.6053, 0.2653, 0.5203], ["O", 0.7793, 0.8474, 0.5184], ["O", 0.6625, 0.6538, 0.4993], ["O", 0.108, 0.5273, 0.7535], ["Ge", 0.0605, 0.5611, 0.8526], ["Ge", 0.1015, 0.8846, 0.915], ["Ge", 0.8442, 0.5111, 0.6342], ["O", 0.3955, 0.188, 0.9133], ["O", 0.0838, 0.0641, 0.5582], ["Ge", 0.811, 0.3223, 0.9315], ["O", 0.2327, 0.9376, 0.6768], ["O", 0.4083, 0.9259, 0.7838], ["O", 0.0127, 0.8255, 0.6624], ["Ge", 0.6256, 0.6953, 0.9302], ["O", 0.5591, 0.0255, 0.9048], ["O", 0.0502, 0.0405, 0.6373], ["O", 0.5252, 0.0682, 0.615]]}, "definitions": "The barrier for holes is the channel's valence edge less the insulator's, and that for electrons is the insulator's conduction edge less the channel's. By our own rule, the glass's valence edge passes over one filled level for every 20 anions, which in oxides usually puts it 0.2 to 0.7 eV under the highest, and with nitrogen can put it further. Its conduction edge passes over up to as many empty levels that are spread over fewer than ten atoms.", "run_times": ["r²SCAN and HSE06 on the channel's crystal in our DFT code (8 atoms): 28 s on 16 vCPUs (AMD EPYC).", "melt, quench and vibrations of the glass with PET-MAD, 6 runs (114 atoms): 2,234 to 2,953 s each on 4 vCPUs (AMD EPYC).", "r²SCAN relaxation of the glass in our DFT code, 6 runs (114 atoms): 148 to 634 s each on 16 vCPUs (AMD EPYC, Intel Xeon).", "levels of the glass in our DFT code, once with HSE06 and twice with dielectric-dependent PBE0, 6 runs (114 atoms): 408 to 4,064 s each on 16 vCPUs (AMD EPYC, Intel Xeon).", "melt and quench of the insulator on the channel with PET-MAD, 10 runs (259 atoms): 1,018 to 1,522 s each on 16 vCPUs (AMD EPYC, Intel Xeon).", "r²SCAN relaxation of the stack in our DFT code, 10 runs (259 atoms): 224 to 1,243 s each on 16 vCPUs (AMD EPYC, Intel Xeon)."]}